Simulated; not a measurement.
{"material": "Pm-3m VTc(110) on I4₁/amd WB(112)", "family": "joints between two conductors", "design": {"substrate": "WB", "film": "VTc", "fit": 1}, "method": "One abrupt interface between two stoichiometric slabs in vacuum, at 0 K, with the film strained to the substrate. Indices are on the axes of each space group's standard setting. Each crystal was relaxed beforehand in r²SCAN+rVV10 in VASP. The learned potential PET-MAD ranked its faces and endings, and with D3 chose the arrangement, and but for magnetic metals and some other magnets set the film's thinning and inner displacements and each slab's far face, which DFT holds as they are. r²SCAN+rVV10 in our DFT code (PAW, 480 eV, dipole correction) relaxed up to 6 Å on each side of the interface, and the same atoms of each slab alone, for up to three pairs of endings. The values are those of the pair with the highest work of separation less the cost of its two cuts, which is the potential's less what the bare slabs gain in DFT.", "check_against_measurements": {"summary": "The works were compared with published values for 30 pairs. The 6 pairs of solid elements, whose values rest on estimated surface energies, were 0.27 J/m² off (root mean square), but the 24 of a metal on a carbide, nitride or boride, mostly measured as liquid drops and then raised by 28% (the median by which the solid metals' calculated surface energies exceed their liquids' measured surface tensions), were 1.3 J/m² too high on average, and their differences hardly beat predicting none (1.15 against 1.26 J/m²). The work functions of 41 faces, nearly all of elements, were 0.31 eV off, and 0.11 eV too low on average. Works between other compounds, and the distance, are unchecked. About a fifth of the library was added after this comparison: most of its magnets, ordered alloys and semimetals, every crystal of over 24 atoms, and those with Pr, Nd or a noble gas.", "properties": {"work of separation": {"bar": "missed, with an error in a change of 1.18 J/m², against a bar of 0.45 and 1.44 for predicting no change", "least_change_taken_as_resolved": "1.45 J/m²"}, "contact potential": {"bar": "missed, with an error in a change of 0.41 eV, against a bar of 0.30 and 0.82 for predicting no change", "least_change_taken_as_resolved": "0.45 eV"}}}, "warnings": ["Nothing tests how far the two crystals would react in time, or whether this interface could be grown. Other faces, endings or oxygen contents can give very different values."], "substrate": {"formula": "WB", "space_group": "I4_1/amd", "lattice_lengths_A": [3.123, 3.123, 16.836], "face": "(112)", "cells_in_the_ending": 1, "outer_planes_before_relaxing": "W₂B₂, W₂B₂ at 0.7 Å, W₂B₂ at 2.2 Å, W₂B₂ at 2.9 Å", "on_the_relaxed_bare_face": "each element's outermost atom lies at a depth of 0.0 Å for B and 0.3 Å for W", "bare_work_function_eV": 4.83}, "film": {"formula": "VTc", "space_group": "Pm-3m", "lattice_lengths_A": [3.003, 3.003, 3.003], "face": "(110)", "cells_in_the_ending": 1, "outer_planes_before_relaxing": "VTc, VTc at 2.1 Å", "on_the_relaxed_bare_face": "each element's outermost atom lies at a depth of 0.0 Å for V and 0.0 Å for Tc", "note": "The lattice lengths are the unstrained crystal's, and the bare levels the strained film's.", "bare_work_function_eV": 4.76}, "fit": "3 cells of VTc(110) on 1 of WB(112), with [1-10] along [1-10], in 38.4 Å² and 84 atoms; the film is strained by +4.0% and −3.4% in the plane and −0.8% along its normal", "values": {"work_of_separation_J_per_m2": 5.51, "shortest_distance_across_A": 2.19, "contact_potential_eV": -0.07}, "standard_errors": {}, "definitions": {"work_of_separation_J_per_m2": "The energy to part the interface into two relaxed slabs, with the film still strained.", "shortest_distance_across_A": "The shortest distance between an atom of the substrate and one of the film.", "contact_potential_eV": "The film's work function less the substrate's, on the bare faces that join."}, "search": ["the learned potential PET-MAD, with D3's dispersion, relaxed 32 placings, and has a work of separation of 5.88 J/m² for this one", "WB ends, before relaxing and in one cell of its face, in W₂B₂, W₂B₂ at 0.7 Å, W₂B₂ at 2.2 Å, W₂B₂ at 2.9 Å", "VTc ends, before relaxing and in one cell of its face, in VTc, VTc at 2.1 Å"], "other_endings": [], "bonding": "shortest distance across 2.19 Å (Tc–B, the film's atom first); contacts within 1.17 times their covalent radii and 0.7 Å of both atoms' shortest: Tc–B 10.4 per nm² at 2.19–2.39 Å, V–B 10.4 per nm² at 2.26–2.49 Å, V–W 15.6 per nm² at 2.51–3.11 Å, Tc–W 15.6 per nm² at 2.56–3.05 Å", "structure": {"cell_A": [[4.417, 0.0, 0.0], [0.0, 8.703, 0.0], [0.0, 0.0, 38.4]], "symbols": "B B W W W W B B B B W W W W B B B B W W W W B B B B W W W W B B B B W W W W B B B B W W W W B B V Tc V Tc V Tc V Tc V Tc V Tc V Tc V Tc V Tc V Tc V Tc V Tc V Tc V Tc V Tc V Tc V Tc V Tc", "substrate_atoms": 48, "positions_from_the_learned_potential_A": [[3.29, 1.59, 7.39], [0.03, 5.94, 7.39], [2.22, 6.53, 7.71], [1.1, 2.17, 7.71], [3.29, 3.92, 8.01], [0.03, 8.27, 8.01], [2.27, 0.19, 7.61], [1.05, 4.54, 7.61], [1.09, 0.96, 9.54], [2.22, 5.31, 9.53], [0.02, 6.0, 9.73], [3.29, 1.65, 9.73], [1.1, 3.35, 10.09], [2.22, 7.7, 10.09], [0.0, 8.39, 10.26], [3.31, 4.04, 10.26], [3.31, 0.42, 11.64], [0.0, 4.77, 11.64], [2.22, 5.45, 11.8], [1.1, 1.1, 11.8], [3.31, 2.82, 12.25], [4.42, 7.17, 12.25], [2.21, 7.84, 12.43], [1.1, 3.49, 12.43], [1.1, 8.58, 13.76], [2.21, 4.22, 13.76], [0.0, 4.91, 13.94], [3.31, 0.55, 13.94], [1.1, 2.27, 14.38], [2.21, 6.62, 14.38], [4.41, 7.29, 14.56], [3.32, 2.94, 14.56], [3.3, 8.03, 15.91], [0.01, 3.68, 15.9], [2.22, 4.35, 16.06], [1.09, 8.7, 16.06], [3.31, 1.72, 16.51], [0.01, 6.07, 16.52], [2.2, 6.77, 16.69], [1.11, 2.41, 16.66], [1.06, 7.48, 18.11], [2.25, 3.12, 18.07], [0.04, 3.78, 18.21], [3.25, 8.16, 18.22], [1.12, 1.17, 18.53], [2.23, 5.48, 18.53], [4.41, 6.23, 18.9], [3.29, 1.83, 18.88], [0.45, 3.52, 31.01], [2.66, 4.97, 30.98], [2.66, 3.52, 28.99], [0.45, 4.97, 28.97], [0.45, 3.52, 26.88], [2.66, 4.97, 26.88], [2.64, 3.52, 24.8], [0.44, 4.97, 24.79], [0.41, 3.53, 22.75], [2.63, 4.95, 22.7], [2.44, 3.44, 20.35], [0.34, 5.0, 20.65], [0.45, 6.42, 31.01], [2.66, 7.87, 30.98], [2.66, 6.42, 28.99], [0.45, 7.87, 28.97], [0.45, 6.42, 26.88], [2.66, 7.87, 26.88], [2.67, 6.42, 24.8], [0.47, 7.87, 24.79], [0.5, 6.42, 22.71], [2.72, 7.87, 22.71], [2.79, 6.49, 20.73], [0.66, 7.86, 20.44], [0.45, 0.62, 31.01], [2.66, 2.07, 30.98], [2.66, 0.62, 28.99], [0.45, 2.07, 28.97], [0.45, 0.62, 26.88], [2.66, 2.07, 26.88], [2.66, 0.62, 24.8], [0.43, 2.07, 24.81], [0.46, 0.62, 22.72], [2.59, 2.08, 22.73], [2.73, 0.64, 20.7], [0.29, 2.11, 20.73]], "relaxed_positions_A": [[3.29, 1.59, 7.39], [0.03, 5.94, 7.39], [2.22, 6.53, 7.71], [1.1, 2.17, 7.71], [3.29, 3.92, 8.01], [0.03, 8.27, 8.01], [2.27, 0.19, 7.61], [1.05, 4.54, 7.61], [1.09, 0.96, 9.54], [2.22, 5.31, 9.53], [0.02, 6.0, 9.73], [3.29, 1.65, 9.73], [1.1, 3.35, 10.09], [2.22, 7.7, 10.09], [0.0, 8.39, 10.26], [3.31, 4.04, 10.26], [3.31, 0.42, 11.64], [0.0, 4.77, 11.64], [2.22, 5.45, 11.8], [1.1, 1.1, 11.8], [3.31, 2.82, 12.25], [4.42, 7.17, 12.25], [2.21, 7.84, 12.43], [1.1, 3.49, 12.43], [1.1, 8.58, 13.76], [2.21, 4.22, 13.76], [0.0, 4.9, 13.94], [3.31, 0.55, 13.94], [1.1, 2.28, 14.39], [2.21, 6.63, 14.4], [4.42, 7.29, 14.58], [3.31, 2.94, 14.58], [3.3, 8.03, 15.92], [0.01, 3.69, 15.91], [2.22, 4.35, 16.09], [1.09, 8.7, 16.09], [3.31, 1.73, 16.54], [0.0, 6.08, 16.56], [2.2, 6.77, 16.71], [1.11, 2.42, 16.68], [1.06, 7.5, 18.14], [2.27, 3.13, 18.12], [0.05, 3.78, 18.23], [3.26, 8.17, 18.23], [1.12, 1.18, 18.56], [2.23, 5.5, 18.57], [4.4, 6.23, 18.93], [3.3, 1.84, 18.93], [0.44, 3.52, 31.13], [2.64, 4.98, 31.1], [2.64, 3.53, 29.11], [0.43, 4.98, 29.09], [0.43, 3.53, 27.0], [2.64, 4.98, 27.0], [2.62, 3.53, 24.9], [0.42, 4.98, 24.89], [0.39, 3.54, 22.82], [2.61, 4.97, 22.77], [2.44, 3.46, 20.42], [0.34, 5.0, 20.7], [0.44, 6.43, 31.13], [2.64, 7.88, 31.1], [2.64, 6.43, 29.11], [0.43, 7.88, 29.09], [0.43, 6.43, 27.0], [2.64, 7.88, 27.0], [2.66, 6.43, 24.9], [0.46, 7.88, 24.88], [0.48, 6.43, 22.8], [2.7, 7.89, 22.79], [2.79, 6.49, 20.81], [0.68, 7.88, 20.48], [0.44, 0.62, 31.13], [2.64, 2.08, 31.1], [2.64, 0.63, 29.11], [0.43, 2.08, 29.09], [0.43, 0.63, 27.0], [2.64, 2.08, 27.0], [2.65, 0.63, 24.9], [0.41, 2.08, 24.9], [0.46, 0.63, 22.81], [2.59, 2.1, 22.8], [2.73, 0.65, 20.77], [0.31, 2.14, 20.79]], "largest_force_eV_per_A": 0.067}, "run_times": ["structure search with the learned potential PET-MAD and D3 (84 atoms): 128 s on 16 vCPUs (AMD EPYC).", "r²SCAN+rVV10 relaxation of a slab in our DFT code, 3 runs (36 to 84 atoms): 50 to 236 s each on 16 vCPUs (Intel Xeon).", "r²SCAN+rVV10 single point of a slab in our DFT code, 3 runs (36 to 84 atoms): 36 to 363 s each on 16 vCPUs (Intel Xeon)."]}